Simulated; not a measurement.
{"formula": "CaPd2", "space_group": "Fd-3m", "property": "plasma frequency and Fermi velocity", "method": {"name": "r²SCAN", "program": "The DFT code and BoltzTraP2 26.3.1", "known_error": "In our tests on 28 metals, its plasma frequencies missed the measured ones by 13% in the median and were mostly too high, most of all in the magnets Fe and FeSn, at 1.7 and 2.6 times the measured."}, "notes": ["BoltzTraP2 interpolated the bands from 165 irreducible k-points. The sums over the Fermi surface are at 300 K, without spin–orbit coupling. The plasma frequency is Drude's, unscreened. All electrons are taken to have one mean free path λ, which isn't calculated. Correlations that make electrons heavier are left out."], "caution": "The crystal's structure or ground state is in some doubt; see the notes after the results.", "structure": {"origin_choice": 2, "cell": {"a": 7.669}, "sites": [["Ca", "8a", 0.125, 0.125, 0.125], ["Pd", "16d", 0.5, 0.5, 0.5]], "relaxed_in": "r²SCAN", "starting_structure": "a calculated one from the Materials Project"}, "values": {"plasma_frequency_eV": 3.73, "rms_fermi_velocity_1e5_m_per_s": 4.12, "resistivity_times_mean_free_path_1e-16_ohm_m2": 16.2}, "ground_state": {"method": "r²SCAN", "program": "dft", "energy_above_hull_meV_per_atom": 0, "magnetic_order": "none"}, "notes_on_the_results": {"notes": ["The remaining notes are on the crystal's structure and ground state.", "Learned potentials relaxed some other structures of this formula and put them higher, and DFT didn't calculate them, so one may still be lower."]}, "run_times": {"this_property": ["r²SCAN single point with band energies, 5 runs (6 atoms, 432 k-points): from 4 s (bands at 35 k-points) to 14 s (bands at 165 k-points) on 4 vCPUs (AMD EPYC), summing to 43 s.", "BoltzTraP2, band interpolation and Boltzmann transport, 3 runs (6 atoms, 6 bands): from 4 s (35 irreducible k-points) to 5 s (72 irreducible k-points) on 4 vCPUs (AMD EPYC), summing to 13 s.", "Together these used 3.7 vCPU-minutes."]}}